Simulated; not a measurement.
{"formula": "Cr2S3", "space_group": "P-3", "property": "electric field gradients and quadrupole couplings", "method": {"name": "r²SCAN", "program": "dft", "known_error": "In our tests on 74 crystals, none a known magnet or with a U, 83 quadrupole couplings lay typically 10% from the measured ones, but small ones can be far off, and in four salts with nearly degenerate d orbitals Fe's Mössbauer splittings were mostly 1.6 to 3 times too large."}, "notes": ["The gradients are for atoms at rest. Vzz is the tensor's principal value of largest size. A coupling is the size of eQVzz/h, for the isotope's tabulated quadrupole moment Q (Stone, IAEA, INDC(NDS)-0833, 2021). A site's number counts its element's sites in the structure's order.", "The gradients are those of the magnetic state, whose order, uneven filling of the orbitals or slight distortion can give a site a gradient or an asymmetry that the structure's symmetry forbids. Where it makes a site's atoms differ, the largest is given. An NQR line leaves out the hyperfine field of that order, which would split it.", "The remaining notes are on the crystal's structure and ground state.", "r²SCAN can choose the wrong magnetic order, or give one to a crystal that really has none."], "caution": "The crystal's structure or ground state is in some doubt; see the notes after the results.", "values": {"sites": {"Cr1": {"Vzz_1e21_V_per_m2": -0.61, "asymmetry": 0.0, "isotope": "53Cr", "quadrupole_coupling_size_MHz": 2.22, "highest_NQR_line_MHz": 1.11}, "Cr2": {"Vzz_1e21_V_per_m2": -0.63, "asymmetry": 0.0, "isotope": "53Cr", "quadrupole_coupling_size_MHz": 2.29, "highest_NQR_line_MHz": 1.14}, "Cr3": {"Vzz_1e21_V_per_m2": -0.13, "asymmetry": 0.0, "isotope": "53Cr", "quadrupole_coupling_size_MHz": 0.471, "highest_NQR_line_MHz": 0.235}, "Cr4": {"Vzz_1e21_V_per_m2": -0.109, "asymmetry": 0.0, "isotope": "53Cr", "quadrupole_coupling_size_MHz": 0.396, "highest_NQR_line_MHz": 0.198}, "Cr5": {"Vzz_1e21_V_per_m2": -1.43, "asymmetry": 0.0, "isotope": "53Cr", "quadrupole_coupling_size_MHz": 5.17, "highest_NQR_line_MHz": 2.59}, "S1": {"Vzz_1e21_V_per_m2": 3.46, "asymmetry": 0.37, "Vzz_axis": "towards a neighbouring Cr", "isotope": "33S", "quadrupole_coupling_size_MHz": 5.81, "highest_NQR_line_MHz": 2.97}, "S2": {"Vzz_1e21_V_per_m2": 3.71, "asymmetry": 0.33, "Vzz_axis": "towards a neighbouring Cr", "isotope": "33S", "quadrupole_coupling_size_MHz": 6.23, "highest_NQR_line_MHz": 3.17}}}, "structure": {"cell": {"a": 5.953, "c": 11.266}, "sites": [["Cr", "1a", 0, 0, 0], ["Cr", "1b", 0, 0, 0.5], ["Cr", "2d", "1/3", "2/3", 0.0092], ["Cr", "2d", "1/3", "2/3", 0.4838], ["Cr", "2d", "1/3", "2/3", 0.753], ["S", "6g", 0.0119, 0.3409, 0.8805], ["S", "6g", 0.0197, 0.6747, 0.6191]], "relaxed_in": "r²SCAN", "starting_structure": "a calculated one from the Materials Project"}, "ground_state": {"method": "r²SCAN", "program": "dft", "energy_above_hull_meV_per_atom": 0, "magnetic_order": "ferrimagnetic", "kind_of_order_is_decided_in_this_method": false}, "notes_on_the_results": {"notes": ["By Löwdin's projections, S1's p orbital along the axis of Vzz holds 1.52 electrons, and the two across it 1.58 each on average; S2's p orbital along the axis of Vzz holds 1.51 electrons, and the two across it 1.59 each on average. These counts move charge from anions to cations, so they compare only between sites with like neighbours, and to about 0.03 electron. In our tests an imbalance of under 0.2 electron followed the gradient poorly.", "The remaining notes are on the crystal's structure and ground state.", "The crystal's relaxation began in space group P3 with 20 atoms in the primitive cell, and ended within 0.03 Å of the higher symmetry of space group P-3.", "The magnetic order is undecided, since the lowest states are too close to rank with confidence.", "Against the structure on which the magnetic orders were first compared, the lowest one's relaxation strains the crystal by up to 1.1% and shifts atoms by up to 0.08 Å.", "Without a U, the gap in r²SCAN of a compound with moments on an open d shell can be several times too narrow."]}, "run_times": {"this_property": ["r²SCAN single point with electric field gradients (20 atoms, 144 k-points, spin-polarised): 27 s on 16 vCPUs (AMD EPYC).", "r²SCAN single point (20 atoms, 144 k-points, spin-polarised): 82 s on 16 vCPUs (Intel Xeon).", "Together these used 29 vCPU-minutes."]}}